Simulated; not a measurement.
{"formula": "YbTaRu2", "space_group": "P4/mmm", "property": "Bader charges", "method": {"name": "r²SCAN, with Bader's analysis of the density", "program": "our DFT code", "known_error": "In our tests on over 100 crystals, our DFT code's and VASP's mean charges of an element differed by 0.01 e in the median, and by about 0.3 e at most, in perchlorates, where our DFT code's match a calculation with all the electrons."}, "notes": ["A Bader charge is not an oxidation state: in a salt it's usually smaller, and in an alloy it also counts how the atoms share the space.", "Our own script averages the atoms' charges, and gives any maximum of the density on a bond between two like atoms of a non-metal or metalloid to those atoms.", "Electrons between the atoms, as in an electride, count as an atom's unless the density has a maximum there.", "The values leave out spin–orbit coupling.", "The remaining notes are on the crystal's structure and ground state.", "r²SCAN binds trivalent Yb too weakly, by about 0.6 eV for each Yb atom beyond its usual error, and divalent YbCl₂ by 0.4, in our tests against measurement. It also puts Yb's filled 4f levels too high, which narrows the gap of a compound of divalent Yb or closes it.", "r²SCAN can give a metal moments that are too large, or that the real one lacks, and can choose the wrong order."], "caution": "The crystal's structure or ground state is in some doubt; see the notes after the results.", "structure": {"cell": {"a": 3.193, "c": 6.746}, "sites": [["Yb", "1a", 0, 0, 0], ["Ta", "1b", 0, 0, 0.5], ["Ru", "2h", 0.5, 0.5, 0.2813]], "relaxed_in": "r²SCAN", "starting_structure": "a guess, made by putting other elements into another crystal's structure, and relaxing or resizing it with learned potentials"}, "values": {"mean_charges_e": {"Yb": 1.28, "Ta": 1.34, "Ru": -1.31}, "mean_basin_volumes_Å3": {"Yb": 14.3, "Ta": 13.3, "Ru": 20.6}}, "ground_state": {"method": "r²SCAN", "program": "our DFT code", "energy_above_hull_meV_per_atom": 0, "magnetic_order": "ferromagnetic"}, "notes_on_the_results": {"notes": ["The remaining notes are on the crystal's structure and ground state.", "Spin–orbit coupling takes the ground state's density of states at the Fermi level from 1.10 to 2.06 per eV per atom. So large a change may come from a sharp peak, and is then unreliable.", "Spin–orbit coupling takes the ground state's largest spin moment from 0.51 to 0.32 μB."]}, "run_times": {"this_property": ["Our DFT code, r²SCAN single point with Bader charges (4 atoms, 6,912 k-points, spin-polarised): 2.5 min on 16 vCPUs (Intel Xeon)."]}}